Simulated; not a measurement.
{"formula": "ZrCo", "space_group": "Cmcm", "property": "magnetic ground state among collinear orders", "method": {"name": "r²SCAN", "program": "dft", "known_error": "On metals of V to Ni other than oxides and halides in our tests, it told rightly whether a magnet has a net moment or is an antiferromagnet in 82 of 96, made strong magnets' net moments 14% too large on average, and gave moments to 13 of 22 that have no magnetic order. Its competing phases and elements may have used any of our builds. Put on one zero, their energies agreed within 0.13 meV per atom in nine of ten, but about one magnetic run in fifty ended in another state."}, "notes": ["The moments are spins alone, and a site's is that within a sphere whose radius is about 0.4 of its atom's shortest bond.", "r²SCAN puts the magnetic metals Cr, Fe and Co too low in energy beside many of their compounds, so one that has been made can seem unstable, most of all where that element is among its competing phases.", "Plain r²SCAN's moments in the antiferromagnetic metals that we tested were about right where the measured ones are large, but 1 to 2 μB too high where those are about 2 μB or less. Plain r²SCAN also gives moments, small or large, to many metals that have no magnetic order."], "caution": "Some of these results are doubtful; see the notes after them.", "values": {"magnetic_order": "antiferromagnetic", "kind_of_order_is_decided_in_this_method": true, "net_moment_μB_per_formula_unit": 0.0, "site_moments_μB": {"Zr": [0.13, -0.13], "Co": [0.98, -0.98]}, "list_of_orders": [{"order": "the ground state's order (spins opposed in none of the Co–Co pairs at 2.64 Å, none at 3.23 Å, all at 4.14 Å, none at 4.17 Å and all at 5.07 Å)", "energy_meV_per_magnetic_atom": -45}, {"order": "spins opposed in all of the Co–Co pairs at 2.64 Å, none at 3.23 Å, all at 4.14 Å, 2/3 at 4.17 Å and none at 5.07 Å", "energy_meV_per_magnetic_atom": -35}, {"order": "spins opposed in half of the Co–Co pairs at 2.64 Å, none at 3.23 Å, half at 4.14 Å, 2/3 at 4.17 Å and all at 5.07 Å", "energy_meV_per_magnetic_atom": -27}, {"order": "spins opposed in half of the Co–Co pairs at 2.64 Å, none at 3.23 Å, half at 4.14 Å, 2/3 at 4.17 Å and none at 5.07 Å", "energy_meV_per_magnetic_atom": -21}, {"order": "parallel spins (0.7 μB on Co)", "energy_meV_per_magnetic_atom": 0}]}, "structure": {"cell": {"a": 3.256, "b": 9.515, "c": 4.234}, "sites": [["Zr", "4c", 0, 0.1399, 0.25], ["Co", "4c", 0, 0.4159, 0.25]], "relaxed_in": "r²SCAN", "starting_structure": "a guess, made by putting other elements into a known structure and scaling its cell"}, "ground_state": {"method": "r²SCAN", "program": "dft", "energy_above_hull_meV_per_atom": 106}, "notes_on_the_results": {"notes": ["By their coarse meshes of k-points, the list's energies can be several meV off.", "The crystal's relaxation began in space group P2_1/m with 4 atoms in the primitive cell, and ended within 0.03 Å of the higher symmetry of space group Cmcm.", "The crystal lies 106 meV per atom above another structure of this formula, a measured one (COD 1524036) in space group Pm-3m.", "Spins are parallel out to 3.26 Å, and opposed in all of the Co–Co pairs at 4.14 Å and in none at 4.20 Å. The spins form alternating (100) layers, 1.6 Å apart.", "This is the lowest state found from ten collinear starts. The list's distances and energies, per Co, are from rougher runs with fewer k-points, on the structure relaxed from parallel spins. With the two compared states relaxed and with the full k-points, this state lies 48 meV per Co below parallel spins. The list leaves out further states, from −17.4 up."]}}